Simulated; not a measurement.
{"formula": "HfCoRuIn", "space_group": "F-43m", "property": "magnetic moments under pressure", "method": {"name": "r²SCAN, from cells of slightly less and more volume with the shape and atoms relaxed, at 0 K", "program": "dft", "known_error": "In our tests of r²SCAN on three strongly magnetic metals, the net moment's fall with pressure was within 12% of the measured one in two of them, but three times too small in YFe₂, and in 29 crystals whose d ln m/d ln V was 1 or more, another meta-GGA found no magnetic order in half, and typically differed by a factor of two in the rest."}, "notes": ["The values leave out spin–orbit coupling.", "The remaining notes are on the crystal's structure and ground state.", "r²SCAN puts the magnetic metals Cr, Fe and Co too low in energy beside many of their compounds, so one that has been made can seem unstable, most of all where that element is among its competing phases.", "A non-collinear magnetic order, of which none was calculated, may be lower.", "r²SCAN can give a metal moments that are too large, or that the real one lacks, and can choose the wrong order."], "values": {"log_moment_slope_with_log_volume": 5.57, "hydrostatic_bulk_modulus_GPa": 160}, "structure": {"cell": {"a": 6.334}, "sites": [["Hf", "4a", 0, 0, 0], ["Co", "4c", 0.25, 0.25, 0.25], ["Ru", "4d", 0.75, 0.75, 0.75], ["In", "4b", 0.5, 0.5, 0.5]], "relaxed_in": "r²SCAN", "starting_structure": "a calculated one from the Open Quantum Materials Database"}, "ground_state": {"method": "r²SCAN", "program": "dft", "energy_above_hull_meV_per_atom": 88, "magnetic_order": "antiferromagnetic"}, "notes_on_the_results": {"notes": ["With 2% less and more volume (steps of 0.02 in ln V), and the shape and atoms relaxed, in the same magnetic order, the pressure changes by +3.34 and −3.07 GPa, which is a bulk modulus of 160 GPa.", "The integral of the spin density's size, which is 0.34 μB per atom, changes by −12.09% when squeezed and by +10.20% when stretched, so d ln m/d ln V is 5.57."]}, "run_times": {"this_property": ["r²SCAN relaxation in a fixed cell, 5 runs (8 atoms, 864 k-points, spin-polarised): from 30 s (1 step) to 64 s (3 steps) on 16 vCPUs (Intel Xeon), summing to 3.6 min."]}}